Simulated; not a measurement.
{"formula": "LaRhF6", "space_group": "R-3", "property": "surface energy and band edges", "of": {"face": "(0 0 0 1)", "termination": "half a plane of La, with 3 F at 1.36 Å beneath it as cut"}, "method": {"name": "r²SCAN on a slab", "program": "dft"}, "notes": ["The cut leaves half of one plane on each side, and a face that ends in a whole plane can have very different values.", "The cut breaks 12.3 La–F (2.35 Å) bonds per nm², for the two new faces together.", "The slab is bare and stoichiometric. A learned potential (PET-OMat) chose its cut and starting positions, from which r²SCAN relaxed it, with its middle held.", "The remaining notes are on the crystal's structure and ground state.", "In our tests on compounds of Rh, Ir, Pd, Pt or Au with oxygen or a halogen, the gap in r²SCAN was typically 30 to 50% narrower than HSE06's, which may itself be too wide."], "caution": "Some of these results are doubtful; see the notes after them.", "structure": {"cell": {"a": 5.312, "c": 15.216}, "sites": [["La", "3a", 0, 0, 0], ["Rh", "3b", 0, 0, 0.5], ["F", "18f", 0.0406, 0.3617, 0.2439]], "relaxed_in": "r²SCAN", "starting_structure": "a calculated one, made by putting other elements into a structure from the Materials Project or the Crystallography Open Database and relaxing it with the learned potential PET-OMat", "slab": {"atoms": 48, "thickness_A": 15.2, "surface_cell": {"a": 5.31, "b": 9.2, "gamma": 90.0}}}, "values": {"surface_energy_J_per_m2": null, "ionisation_energy_eV": null, "electron_affinity_eV": null}, "ground_state": {"method": "r²SCAN", "program": "dft", "energy_above_hull_meV_per_atom": 91, "magnetic_order": "none"}, "notes_on_the_results": {"notes": ["More than 3.5 Å below the face, neighbouring atoms move 0.8 Å against each other as the slab relaxes, so it may no longer be a piece of this crystal. So its figures are unreliable, and none is given as a value."], "on_the_method": {"known_error": "None applies, since it gives no value."}}, "run_times": {"this_property": ["The learned potential PET-OMat, first guess at the structure, which DFT may not use (8 atoms): 12 s on 4 vCPUs (AMD EPYC).", "The learned potential PET-OMat, screening and relaxations of candidate slabs, 3 runs (at most 128 atoms): from 2.0 min (1 face) to 12 min (14 faces) on 16 vCPUs, summing to 16 min.", "r²SCAN relaxation in a fixed cell (24 atoms, 12 k-points, cell with vacuum, 10 steps): 45 s on 4 vCPUs (Intel Xeon 6975P-C).", "r²SCAN relaxation in a fixed cell, 5 runs (cell with vacuum): from 28 s (48 atoms, 8 k-points, 8 steps) to 2.2 min (48 atoms, 8 k-points, 19 steps) on 16 vCPUs, summing to 6.3 min.", "r²SCAN single point, 5 runs: from 6 s (8 atoms, 112 k-points) to 25 s (24 atoms, 16 k-points, cell with vacuum) on 4 vCPUs, summing to 59 s.", "r²SCAN single point, 6 runs: from 10 s (16 atoms, 168 k-points) to 48 s (64 atoms, 24 k-points, cell with vacuum) on 16 vCPUs, summing to 2.2 min.", "r²SCAN single point with band energies, 2 runs (cell with vacuum): 41 s (40 atoms, 16 k-points, bands at 38 k-points) and 82 s (64 atoms, 24 k-points, bands at 22 k-points) on 16 vCPUs.", "r²SCAN single point with band energies, 2 runs (8 atoms, bands at 1 k-point): 3 s (81 k-points) and 3 s (4×4×4 k-mesh) on 4 vCPUs (AMD EPYC).", "HSE06 single point with band energies (8 atoms, 81 k-points, bands at 5 k-points): 13 s on 16 vCPUs (AMD EPYC).", "HSE06 single point (24 atoms, 9 k-points, cell with vacuum): 19 s on 16 vCPUs (AMD EPYC).", "Together these used 7.4 vCPU-hours.", "These runs were for 4 cuts of its faces together."]}}